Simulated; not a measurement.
{"formula": "ScZn2", "space_group": "P6_3/mmc", "property": "surface energy and work function", "of": {"face": "(0 0 0 1)", "terminations": ["half a plane of Sc, with Zn at 0.52 Å beneath it as cut", "half a plane of Sc, with 3 Zn at 1.58 Å beneath it as cut"]}, "method": {"name": "r²SCAN on a slab", "program": "dft", "known_error": "In our r²SCAN tests, work functions were 0.2 eV too low on average and up to 0.7 (37 faces of 16 crystals), and five elements' mean surface energies within 21% of measurement; compounds' are untested."}, "notes": ["The surface stress is rough: in our test on one face of a metal, it went from 0.8 to 1.9 N/m with the mesh and the thickness.", "The cut leaves half of one plane on each side, and a face that ends in a whole plane can have very different values.", "The cut breaks 38.2 Sc–Zn (3.00 to 3.06 Å), 12.7 Zn–Zn (2.61 Å) and 8.5 Sc–Sc (3.17 to 3.19 Å) bonds per nm², for the two new faces together.", "The slab's two sides differ, so its energy and stress are their means, and any pair of numbers is in the order of the terminations.", "The slab is bare and stoichiometric. A learned potential (PET-OMat) chose its cut and starting positions, from which r²SCAN relaxed it, with its middle held. A reconstruction may have been missed, and no other thickness was tried.", "The remaining notes are on the crystal's structure and ground state.", "A real form can lie above another if it is made at high pressure or temperature. DFT can also misrank two forms, as r²SCAN puts rutile above anatase, and hcp Co above bcc."], "values": {"mean_surface_energy_J_per_m2": 1.53, "work_function_eV": [3.77, 3.06], "mean_tensile_surface_stress_averaged_over_directions_N_per_m": 1.7, "outer_atoms_move_out_from_slab_middle_A": [{"Sc": -0.18}, {"Sc": -0.21}]}, "structure": {"cell": {"a": 5.217, "c": 8.409}, "sites": [["Sc", "4f", "1/3", "2/3", 0.0617], ["Zn", "2a", 0, 0, 0], ["Zn", "6h", 0.8291, 0.6582, 0.25]], "relaxed_in": "r²SCAN", "starting_structure": "a calculated one from the Materials Project", "slab": {"atoms": 48, "thickness_A": 16.8, "surface_cell": {"a": 5.22, "b": 9.04, "gamma": 90.0}}}, "ground_state": {"method": "r²SCAN", "program": "dft", "energy_above_hull_meV_per_atom": 18, "magnetic_order": "none"}, "notes_on_the_results": {"notes": ["Another cut of this face gives 1.51 J/m², as the mean of its two sides.", "The remaining notes are on the crystal's structure and ground state.", "The crystal lies 18 meV per atom above another structure of this formula, one built by analogy with a form of LuZn₂, in space group P6/mmm."]}, "run_times": {"this_property": ["The learned potential PET-OMat, first guess at the structure, which DFT may not use (12 atoms): 15 s on 4 vCPUs (AMD EPYC).", "The learned potential PET-OMat, screening and relaxations of candidate slabs, 3 runs (at most 112 atoms): from 73 s (1 face) to 2.7 min (12 faces) on 16 vCPUs (AMD EPYC), summing to 5.7 min.", "r²SCAN relaxation in a fixed cell, 6 runs (cell with vacuum): from 37 s (24 atoms, 49 k-points, 5 steps) to 3.5 min (72 atoms, 16 k-points, 4 steps) on 16 vCPUs (AMD EPYC), summing to 11 min.", "r²SCAN single point, 10 runs: from 26 s (12 atoms, 1,155 k-points) to 5.3 min (72 atoms, 36 k-points, cell with vacuum) on 16 vCPUs (AMD EPYC), summing to 18 min.", "r²SCAN single point (12 atoms, 968 k-points): 30 s on 4 vCPUs (AMD EPYC).", "Together these used 9.2 vCPU-hours.", "These runs were for 6 cuts of its faces together."]}}